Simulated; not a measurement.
{"formula": "TiO2", "space_group": "C2/m", "property": "point defect", "of": {"defect": "N on O's site", "site": ["O", "4i", 0.264, 0, 0.1531]}, "method": {"name": "r²SCAN supercell at one k-point, searched from several starting structures in PBEsol, relaxed in VASP, given its energies by single points in our DFT code, corrected for its size, and set against HSE06's band edges", "program": "VASP 6.6.1 for the supercells' structures, with our DFT code for their energies, our DFT code for the band edges and the permittivity, and pydefect 0.10.1 for the correction", "known_error": "Twenty-four acceptors' levels were 0.26 eV from measured ones on average, and mostly too deep; formation energies were 0.5 eV off for Schottky and Frenkel pairs, nearly all in halides, and a like calculation of neutral oxygen vacancies was 0.8 eV off. All those tests but the oxygen vacancies' had VASP's energies for the supercells, and not our DFT code's. The cells weren't relaxed again in our DFT code, which would usually change the energies only slightly. A capture's relaxation and emission peak are more sensitive to that."}, "notes": ["The remaining notes are on the crystal's structure and ground state.", "In a wide-gap oxide of Ti, V, Nb, Ta, Mo or W, the gap in r²SCAN is typically 0 to 15% below the measured edge of absorption, by our tests."], "caution": "Some of these results are doubtful; see the notes after them.", "structure": {"cell": {"a": 12.187, "b": 3.733, "c": 6.561, "beta": 107.01}, "sites": [["Ti", "4i", 0.1007, 0, 0.2097], ["Ti", "4i", 0.1944, 0, 0.7827], ["O", "4i", 0.0583, 0, 0.8705], ["O", "4i", 0.133, 0, 0.5036], ["O", "4i", 0.264, 0, 0.1531], ["O", "4i", 0.3615, 0, 0.7942]], "relaxed_in": "r²SCAN", "starting_structure": "a calculated one from the Materials Project"}, "values": {"host_band_gap_eV": 4.38, "stable_charges": null, "transition_levels": [{"charges": "+3/+2", "above_valence_band_eV": null, "below_conduction_band_eV": null}, {"charges": "+2/+1", "above_valence_band_eV": null, "below_conduction_band_eV": null}, {"charges": "+1/-1", "above_valence_band_eV": null, "below_conduction_band_eV": null}], "formation_energy_with_fermi_level_at_valence_band_top_eV": {"+3": null, "+2": null, "+1": null, "0": 2.81, "-1": 4.35}, "formation_energy_with_fermi_level_in_mid_gap_eV": null, "growth_for_these_energies": {"favours_the_defect": "most", "chemical_potentials_from_elements_at_0_K_eV": {"N": -1.03, "O": -3.56}, "in_equilibrium_with": ["N₂ gas at 1000 K and 1 bar", "solid TiN from the Materials Project"]}, "unpaired_electrons": {"+3": null, "+2": null, "+1": 0, "-1": 0}, "capture_of_a_carrier": {"charge_before": 0, "captures": "electron", "zero_phonon_line_eV": 2.84, "relaxation_energy_eV": null, "mean_phonon_energy_meV": null, "huang_rhys_factor": null, "classical_barrier_to_nonradiative_capture_eV": null, "emission_peak_if_radiative_eV": null, "emission_width_at_300_K_eV": null}}, "ground_state": {"method": "r²SCAN", "program": "our DFT code", "energy_above_hull_meV_per_atom": 0, "magnetic_order": "none"}, "notes_on_the_results": {"notes": ["Charges from +3 to −1 were calculated, in a supercell of 96 atoms whose images lie 9.9 Å apart. There, at one mean-value k-point, away from Γ, VASP relaxed 18 defect structures with PBEsol, and then, with r²SCAN, the best at each charge that the defect held. A relaxation stops, often at its first step in the second functional, once it is predicted to gain under 4 meV more in the first or 8 meV in the second, and that gain is counted. One that runs out of steps may have up to 50 meV left. The size correction (after Kumagai and Oba) uses a static permittivity of 26 to 32 by axis. Of three sites it is on the one that is lowest at a charge of −1, by 0.23 and 0.49 eV in PBEsol. Its other charges were started only there, and on another site its levels may differ. Of the four sites that O has, only three were calculated.", "Aligned by the mean electrostatic potential, HSE06's valence-band top lies 0.63 eV below r²SCAN's, and its conduction-band bottom 0.57 eV above r²SCAN's, whose gap is 3.18 eV with the supercell's settings. Unless it is said below, a deep level stays put while those edges move, so its depth changes by that edge's shift.", "The formation energies and levels are from single points in our DFT code with r²SCAN, at the same k-point, on the structures that VASP relaxed: the perfect cell's and the defect's at charges of +3, +2, +1, 0 and −1. The elements' energies are our DFT code's too, as the chemical potentials are. The structures, the spins, the orbitals that decide which states count and the relaxation that follows a capture are VASP's. So are r²SCAN's own gap and band edges above.", "At a charge of −1, it has 4 Ti at 1.91 to 2.22 Å, where O had 4 Ti at 1.95 to 2.33 Å. At a charge of +2, with one unpaired electron and 56% of the atoms' spin on one N, it has 1 O at 1.35 Å and 1 Ti at 2.36 Å, where O had 4 Ti at 1.95 to 2.33 Å (of which 3 Ti are now 2.16 to 3.30 Å away), and lies 1.0 Å off the site, and one O atom has moved 0.8 Å towards the defect's site. At a charge of +3, with two unpaired electrons and 59% of the atoms' spin on one N, it has 1 O at 1.27 Å and 1 Ti at 2.41 Å, where O had 4 Ti at 1.95 to 2.33 Å (of which 3 Ti are now 2.34 to 3.52 Å away), and lies 1.2 Å off the site, and one O atom has moved 0.7 Å towards the defect's site.", "At a charge of 0 the defect can capture an electron from the conduction-band bottom, which frees 2.84 eV. The energy that the atoms then give to phonons is too sensitive to the small forces that were left on the initial structure, so it isn't given, and nor is what follows from it. Any error in HSE06's gap passes into these energies. This capture is at the level (0/−1), 1.54 eV above the valence-band top and 2.84 eV below the conduction-band bottom. That isn't among the levels above, since the state at a charge of 0 misses being stable by 0.25 eV where it comes nearest. In that state, with one unpaired electron and 54% of the atoms' spin on one N, it has 4 Ti at 1.96 to 2.52 Å, where O had 4 Ti at 1.95 to 2.33 Å.", "The closed shell at a charge of +1 came out unstable beside a stable open one, from whose structure it wasn't started. So a lower form or spin of it may have been missed, and its energy and levels aren't settled. That charge may be the lowest in mid-gap, so the energy there isn't settled.", "These numbers aren't settled, and are only for information. With the Fermi level at the valence-band top, the formation energy came out at 0.94 eV at a charge of +1. In mid-gap the formation energy came out at 2.16 eV.", "N₂ and O₂ are taken as no richer than at 1000 K and 1 bar, and all else is at 0 K. With the Fermi level near enough to the valence-band top, or less than 0.03 eV below the conduction-band bottom, its energy is below zero, so it would form until it had pushed the Fermi level back.", "Its structure at a charge of +1 isn't described here, and may differ by bonds that are broken or made. No charge more positive than +3 was calculated, though it may reach one, so a level may be missing, and the formation energy too high. Each charge's spin was chosen in PBEsol, at a k-point that splits degenerate levels, so a higher one may be the true one. Only the nearest neighbours are listed, so longer bonds may be left out. In such a compound of Ti, HSE06's gap may be too wide as well as too narrow, and the levels' depths err with it. The edges' error also passes into the formation energies of charged states, and of those with a shallow or localised carrier.", "Another form of this crystal is 2 meV per atom lower, so this one may be unstable to a distortion that this supercell can't hold.", "With two or more holes, this defect may have a lower structure than the search found, since the atoms around it can then bond or move in more ways than were tried. So the values that this is likeliest to change aren't given, and the others are for the structures that were found."]}, "run_times": {"this_property": ["Our DFT code, r²SCAN single point, 7 runs: from 7 s (12 atoms, 72 k-points) to 3.0 min (96 atoms, 1 k-point, spin-polarised, charged cell) on 4 vCPUs, summing to 12 min.", "Our DFT code, HSE06 single point with band energies (12 atoms, 36 k-points, bands at 6 k-points): 52 s on 16 vCPUs (AMD EPYC).", "Our DFT code, r²SCAN single point with band energies (12 atoms, 135 k-points, bands at 4 k-points): 7 s on 4 vCPUs (AMD EPYC).", "Our DFT code, r²SCAN DFPT Γ-point phonons, permittivity and Born charges with their ground state (12 atoms, 72 k-points, further k-points of its own for the field's response): 17 s on 16 vCPUs (AMD EPYC).", "pydefect, finite-size charge corrections, 21 runs: 2 to 3 s each on 4 vCPUs, summing to 49 s.", "Its runs, timed or not, include those on the perfect crystal, and any on an element, but not those behind its hull of competing phases."]}}